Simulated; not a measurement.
{"formula": "IrGa", "space_group": "Pm-3m", "property": "shifts of the vibrations at Γ with pressure", "method": {"name": "harmonic modes at Γ, from force constants by perturbation theory in r²SCAN, in cells with 2% less and more volume, with the shape and atoms relaxed", "program": "The DFT code, with our own scripts for the modes and their slopes", "known_error": "In our only test on a metal, Sb, the slope was nearly twice the measured one, while in 14 insulators without moments, half of 62 measured slopes, all under 10 cm⁻¹ per GPa, were met within 0.4."}, "notes": ["A Grüneisen parameter is −d ln ν/d ln V, and a slope is that times the frequency over the bulk modulus, both at zero pressure and 0 K.", "In our tests on 20 non-magnetic metals in r²SCAN, 1.5 times the k-points along each axis changed the highest line's Grüneisen parameter by 3% or less in 18, and by 10 and 14% in the other two.", "In our tests, two codes' Grüneisen parameters differed by up to 0.15 for lines above 170 cm⁻¹, and mostly by up to 0.4 for those from 90 to 150, and none under 90 was compared.", "The k-points can move a metal's low modes far: in our tests a denser mesh raised one by half in one metal, and made a large imaginary one real in another.", "The values leave out spin–orbit coupling.", "The remaining notes are on the crystal's structure and ground state.", "A real form can lie above another if it is made at high pressure or temperature. DFT can also misrank two forms, as r²SCAN puts rutile above anatase, and hcp Co above bcc."], "caution": "Some of these results are doubtful; see the notes after them.", "structure": {"cell": {"a": 3.026}, "sites": [["Ir", "1a", 0, 0, 0], ["Ga", "1b", 0.5, 0.5, 0.5]], "relaxed_in": "r²SCAN", "starting_structure": "a measured one from the Crystallography Open Database"}, "values": {"highest_mode_slope_cm-1_per_GPa": 2.2, "highest_mode_gruneisen_parameter": 3.04, "least_gruneisen_parameter_of_modes_from_50_cm-1": 3.04, "modes": [{"frequency_cm-1": 176, "symmetry": "T1u", "allowed_in": "infrared", "gruneisen_parameter": 3.04, "slope_cm-1_per_GPa": 2.2, "kinetic_energy_and_motion": "Ga 73%, Ir 27%"}], "bulk_modulus_GPa": 244}, "ground_state": {"method": "r²SCAN", "program": "dft", "energy_above_hull_meV_per_atom": 11, "magnetic_order": "none"}, "notes_on_the_results": {"notes": ["If it's really a metal, free electrons largely hide the infrared lines.", "A separate calculation of its harmonic spectrum, by frozen waves, found no imaginary mode at its own wavevectors.", "The remaining notes are on the crystal's structure and ground state.", "The crystal lies 11 meV per atom above another structure of this formula, one built by analogy with a form of ZrIr, in space group C2/m."]}, "run_times": {"this_property": ["r²SCAN relaxation in a fixed cell, 3 runs (2 atoms, 8,788 k-points, 1 step): 9 to 10 s each on 4 vCPUs (AMD EPYC), summing to 29 s.", "r²SCAN DFPT Γ-point phonons with their ground state, 3 runs (2 atoms, 6,750 k-points): 24 to 29 s each on 16 vCPUs (AMD EPYC), summing to 81 s.", "Together these used 24 vCPU-minutes."]}}